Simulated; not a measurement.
{"material": "Al₀.₁₂₅Ga₀.₈₇₅As₀.₈₁₂₅Sb₀.₁₈₇₅/Cd₀.₀₆₂₅Mg₀.₉₃₇₅S₀.₆₈₇₅Se₀.₃₁₂₅ on Ge(110)", "family": "junctions between semiconductors of different families", "design": {"substrate": "Ge", "face": "110", "first": "Al0.125Ga0.875As0.8125Sb0.1875", "second": "Cd0.0625Mg0.9375S0.6875Se0.3125"}, "junction": "Al₀.₁₂₅Ga₀.₈₇₅As₀.₈₁₂₅Sb₀.₁₈₇₅/Cd₀.₀₆₂₅Mg₀.₉₃₇₅S₀.₆₈₇₅Se₀.₃₁₂₅ on Ge(110)", "substrate": "Ge", "face": "110", "method": "VASP. Each layer is strained to the substrate's lattice and relaxed in r²SCAN+rVV10. Its band edges are HSE06's, plus the shift that spin–orbit coupling gives the valence edge in r²SCAN. A superlattice of the two, relaxed in r²SCAN, lines them up. An alloy's conduction edge is the centre of its lowest unfolded valley. Its valence edge comes from the centre of its cell's three top levels, split again by the standard three-band formula, with its parents' calculated splitting under this strain and the cell's own strength of spin–orbit coupling.", "check_against_measurements": {"summary": "Against 14 measured junctions between families, the barrier for holes missed by 0.38 eV on average and by up to 0.75. Ten have germanium or its tin alloy as one side, six of them from one laboratory, and all ten steps came out too large in size. Only two join a III–V to a II–VI, and both came out about 0.2 eV too small. The other two, with silicon and copper chloride, came out 0.6 eV too small, and silicon-rich layers were left out of these rules after that was seen. Ten were measured on (001), where the offset depends on the interface's make-up, and all were calculated on (110). Barriers for electrons missed by 0.34 on average, their changes were no better than predicting none, and the gaps weren't scored.", "properties": {"barrier for holes": {"bar": "missed, with values 0.38 eV off on average against a bar of 0.34, though its error in a change is 0.17 where predicting no change has 0.49", "least_change_taken_as_resolved": "0.65 eV"}}, "failed": {"barrier for electrons": "an error in a change of 0.34 eV, against a bar of 0.17 and 0.33 for predicting no change"}}, "limits": "The atoms are at rest and the interfaces abrupt. Each layer is taken as coherent and uniform, whether or not it could be grown so. This method's gaps are mostly too small, by up to about 0.3 eV in cubic III–V compounds, 0.5 in cubic II–VI ones and 0.9 in ZnO, so it can close a narrow gap that is really open. Real interfaces between families mix and dope each other, which is left out. Against the centre of the top levels in cells of 256 atoms, in r²SCAN without spin–orbit coupling, an alloy's valence edge was mostly within 0.04 eV, but up to 0.12 too low in alloys of very unlike anions, whose highest, partly localised level lay up to 0.18 above it. The small cell also mixes the valleys, so the conduction edge can lie 0.3 eV above the cell's lowest level, and is then uncertain by about 0.1.", "definition": "A barrier is the step in energy that a carrier meets in passing from the first layer into the second, as the mean of the superlattice's two interfaces. For electrons it is the second layer's conduction edge less the first's, and for holes the first layer's valence edge less the second's.", "barriers_eV": {"HSE06": {"electrons": 0.171, "holes": 2.357}, "HSE06 with spin–orbit coupling": {"electrons": 0.171, "holes": 2.422}}, "alignment_as_calculated": "of type I, with both carriers in the first layer, though its smaller barrier is near enough to zero for the method's error to change the type", "first_layer": {"material": "Al0.125Ga0.875As0.8125Sb0.1875", "cell": "one special quasirandom structure of 32 atoms", "unstrained_a_by_Vegards_law_A": 5.74, "mean_strain_in_plane_percent": -1.57, "strain_along_growth_axis_percent": 0.97, "mean_tensile_stress_in_plane_GPa": -2.5, "mean_bond_lengths_A": {"Al–As": 2.443, "Al–Sb": 2.595, "Ga–As": 2.445, "Ga–Sb": 2.574}, "band_gap_eV": {"HSE06": 1.329, "HSE06 with spin–orbit coupling": 1.212}, "HSE06_valleys_above_conduction_edge_eV": {"Γ": [0.0], "L": [0.37, 0.36, 0.12, 0.08], "X": [0.48, 0.45, 0.24], "Δ": [0.43, 0.4, 0.25]}, "splitting_of_top_two_valence_bands_from_its_parents_under_this_strain_eV": 0.11, "small_cells_own_highest_level_above_the_valence_edge_eV": 0.009, "structure_before_relaxing": {"cell_A": [[7.99, 0.0, 0.0], [0.0, 11.3, 0.0], [0.0, 0.0, 8.195]], "symbols": ["Al", "Sb", "Ga", "As", "Ga", "As", "Al", "As", "Ga", "Sb", "Ga", "As", "Ga", "As", "Ga", "As", "Ga", "As", "Ga", "As", "Ga", "As", "Ga", "Sb", "Ga", "As", "Ga", "As", "Ga", "As", "Ga", "As"], "positions_A": [[0.0, 0.0, 1.024], [0.0, 1.412, 3.073], [1.998, 2.825, 3.073], [1.998, 4.238, 1.024], [0.0, 0.0, 5.122], [0.0, 1.412, 7.171], [1.998, 2.825, 7.171], [1.998, 4.238, 5.122], [0.0, 5.65, 1.024], [0.0, 7.062, 3.073], [1.998, 8.475, 3.073], [1.998, 9.888, 1.024], [0.0, 5.65, 5.122], [0.0, 7.062, 7.171], [1.998, 8.475, 7.171], [1.998, 9.888, 5.122], [3.995, 0.0, 1.024], [3.995, 1.412, 3.073], [5.993, 2.825, 3.073], [5.993, 4.238, 1.024], [3.995, 0.0, 5.122], [3.995, 1.412, 7.171], [5.993, 2.825, 7.171], [5.993, 4.238, 5.122], [3.995, 5.65, 1.024], [3.995, 7.062, 3.073], [5.993, 8.475, 3.073], [5.993, 9.888, 1.024], [3.995, 5.65, 5.122], [3.995, 7.062, 7.171], [5.993, 8.475, 7.171], [5.993, 9.888, 5.122]]}, "structure_after_relaxing": {"cell_A": [[7.99, 0.0, 0.0], [0.0, 11.3, 0.0], [0.0, 0.0, 8.196]], "symbols": ["Al", "Sb", "Ga", "As", "Ga", "As", "Al", "As", "Ga", "Sb", "Ga", "As", "Ga", "As", "Ga", "As", "Ga", "As", "Ga", "As", "Ga", "As", "Ga", "Sb", "Ga", "As", "Ga", "As", "Ga", "As", "Ga", "As"], "positions_A": [[0.006, -0.097, 0.922], [0.012, 1.374, 3.06], [2.079, 2.911, 3.077], [2.032, 4.224, 0.997], [-0.006, -0.06, 5.213], [0.021, 1.382, 7.189], [2.021, 2.815, 7.177], [2.05, 4.228, 5.158], [0.005, 5.585, 0.941], [0.009, 7.069, 3.065], [2.074, 8.585, 3.062], [2.028, 9.877, 0.994], [0.105, 5.663, 5.224], [0.018, 7.079, 7.196], [2.021, 8.486, 7.188], [2.025, 9.881, 5.155], [3.98, 0.009, 1.007], [3.975, 1.382, 3.058], [5.901, 2.839, 2.972], [5.96, 4.23, 0.98], [3.996, 0.029, 5.14], [3.977, 1.374, 7.187], [5.974, 2.734, 7.25], [5.972, 4.227, 5.144], [3.989, 5.685, 1.007], [3.974, 7.086, 3.058], [5.902, 8.557, 3.079], [5.955, 9.871, 0.998], [3.922, 5.767, 5.133], [3.979, 7.073, 7.185], [5.97, 8.459, 7.173], [5.96, 9.876, 5.156]]}}, "second_layer": {"material": "Cd0.0625Mg0.9375S0.6875Se0.3125", "cell": "one special quasirandom structure of 32 atoms", "unstrained_a_by_Vegards_law_A": 5.749, "mean_strain_in_plane_percent": -1.72, "strain_along_growth_axis_percent": 1.59, "mean_tensile_stress_in_plane_GPa": -1.5, "mean_bond_lengths_A": {"Cd–S": 2.529, "Cd–Se": 2.614, "Mg–S": 2.442, "Mg–Se": 2.532}, "band_gap_eV": {"HSE06": 3.857, "HSE06 with spin–orbit coupling": 3.805}, "HSE06_valleys_above_conduction_edge_eV": {"Γ": [0.0], "X": [0.53, 0.53, 0.46], "Δ": [0.72, 0.72, 0.66], "L": [1.77, 1.78, 1.63, 1.62]}, "splitting_of_top_two_valence_bands_from_its_parents_under_this_strain_eV": 0.101, "small_cells_own_highest_level_above_the_valence_edge_eV": 0.0, "structure_before_relaxing": {"cell_A": [[7.99, 0.0, 0.0], [0.0, 11.3, 0.0], [0.0, 0.0, 8.215]], "symbols": ["Cd", "Se", "Mg", "Se", "Mg", "S", "Mg", "S", "Mg", "S", "Mg", "S", "Mg", "Se", "Mg", "S", "Mg", "S", "Mg", "Se", "Mg", "S", "Mg", "Se", "Mg", "S", "Mg", "S", "Mg", "S", "Mg", "S"], "positions_A": [[0.0, 0.0, 1.027], [0.0, 1.412, 3.081], [1.998, 2.825, 3.081], [1.998, 4.238, 1.027], [0.0, 0.0, 5.135], [0.0, 1.412, 7.189], [1.998, 2.825, 7.189], [1.998, 4.238, 5.135], [0.0, 5.65, 1.027], [0.0, 7.062, 3.081], [1.998, 8.475, 3.081], [1.998, 9.888, 1.027], [0.0, 5.65, 5.135], [0.0, 7.062, 7.189], [1.998, 8.475, 7.189], [1.998, 9.888, 5.135], [3.995, 0.0, 1.027], [3.995, 1.412, 3.081], [5.993, 2.825, 3.081], [5.993, 4.238, 1.027], [3.995, 0.0, 5.135], [3.995, 1.412, 7.189], [5.993, 2.825, 7.189], [5.993, 4.238, 5.135], [3.995, 5.65, 1.027], [3.995, 7.062, 3.081], [5.993, 8.475, 3.081], [5.993, 9.888, 1.027], [3.995, 5.65, 5.135], [3.995, 7.062, 7.189], [5.993, 8.475, 7.189], [5.993, 9.888, 5.135]]}, "structure_after_relaxing": {"cell_A": [[7.99, 0.0, 0.0], [0.0, 11.3, 0.0], [0.0, 0.0, 8.26]], "symbols": ["Cd", "Se", "Mg", "Se", "Mg", "S", "Mg", "S", "Mg", "S", "Mg", "S", "Mg", "Se", "Mg", "S", "Mg", "S", "Mg", "Se", "Mg", "S", "Mg", "Se", "Mg", "S", "Mg", "S", "Mg", "S", "Mg", "S"], "positions_A": [[0.007, -0.046, 0.984], [0.034, 1.39, 3.167], [2.106, 2.85, 3.16], [2.017, 4.216, 1.026], [-0.001, -0.087, 5.219], [0.012, 1.382, 7.155], [2.001, 2.797, 7.165], [2.021, 4.235, 5.17], [-0.001, 5.736, 1.093], [0.003, 7.107, 3.112], [1.999, 8.506, 3.101], [2.084, 9.82, 1.042], [0.057, 5.677, 5.104], [-0.006, 7.104, 7.215], [2.056, 8.559, 7.225], [2.016, 9.856, 5.156], [3.993, 0.027, 1.034], [3.997, 1.328, 3.111], [5.931, 2.79, 3.101], [5.97, 4.221, 1.023], [3.993, -0.019, 5.16], [3.977, 1.337, 7.213], [5.986, 2.736, 7.224], [5.968, 4.234, 5.172], [3.993, 5.797, 1.03], [3.986, 7.091, 3.114], [5.987, 8.503, 3.102], [5.908, 9.823, 1.036], [3.937, 5.739, 5.166], [3.976, 7.085, 7.21], [5.907, 8.548, 7.215], [5.968, 9.859, 5.154]]}}, "superlattice_before_relaxing": {"cell_A": [[7.99, 0.0, 0.0], [0.0, 11.3, 0.0], [0.0, 0.0, 32.913]], "symbols": ["Al", "Sb", "Ga", "As", "Ga", "As", "Al", "As", "Ga", "Sb", "Ga", "As", "Ga", "As", "Ga", "As", "Ga", "As", "Ga", "As", "Ga", "As", "Ga", "Sb", "Ga", "As", "Ga", "As", "Ga", "As", "Ga", "As", "Al", "Sb", "Ga", "As", "Ga", "As", "Al", "As", "Ga", "Sb", "Ga", "As", "Ga", "As", "Ga", "As", "Ga", "As", "Ga", "As", "Ga", "As", "Ga", "Sb", "Ga", "As", "Ga", "As", "Ga", "As", "Ga", "As", "Cd", "Se", "Mg", "Se", "Mg", "S", "Mg", "S", "Mg", "S", "Mg", "S", "Mg", "Se", "Mg", "S", "Mg", "S", "Mg", "Se", "Mg", "S", "Mg", "Se", "Mg", "S", "Mg", "S", "Mg", "S", "Mg", "S", "Cd", "Se", "Mg", "Se", "Mg", "S", "Mg", "S", "Mg", "S", "Mg", "S", "Mg", "Se", "Mg", "S", "Mg", "S", "Mg", "Se", "Mg", "S", "Mg", "Se", "Mg", "S", "Mg", "S", "Mg", "S", "Mg", "S"], "positions_A": [[0.006, 11.203, 0.922], [0.012, 1.374, 3.06], [2.079, 2.911, 3.077], [2.032, 4.224, 0.997], [7.985, 11.24, 5.213], [0.021, 1.382, 7.189], [2.021, 2.815, 7.177], [2.05, 4.228, 5.158], [0.005, 5.585, 0.941], [0.009, 7.069, 3.065], [2.074, 8.585, 3.062], [2.028, 9.877, 0.994], [0.105, 5.663, 5.224], [0.018, 7.079, 7.196], [2.021, 8.486, 7.188], [2.025, 9.881, 5.155], [3.98, 0.009, 1.007], [3.975, 1.382, 3.058], [5.901, 2.839, 2.972], [5.96, 4.23, 0.98], [3.996, 0.029, 5.14], [3.977, 1.374, 7.187], [5.974, 2.734, 7.25], [5.972, 4.227, 5.144], [3.989, 5.685, 1.007], [3.974, 7.086, 3.058], [5.902, 8.557, 3.079], [5.955, 9.871, 0.998], [3.922, 5.767, 5.133], [3.979, 7.073, 7.185], [5.97, 8.459, 7.173], [5.96, 9.876, 5.156], [0.006, 11.203, 9.119], [0.012, 1.374, 11.256], [2.079, 2.911, 11.274], [2.032, 4.224, 9.194], [7.985, 11.24, 13.41], [0.021, 1.382, 15.386], [2.021, 2.815, 15.374], [2.05, 4.228, 13.354], [0.005, 5.585, 9.138], [0.009, 7.069, 11.262], [2.074, 8.585, 11.258], [2.028, 9.877, 9.191], [0.105, 5.663, 13.42], [0.018, 7.079, 15.392], [2.021, 8.486, 15.384], [2.025, 9.881, 13.351], [3.98, 0.009, 9.204], [3.975, 1.382, 11.254], [5.901, 2.839, 11.168], [5.96, 4.23, 9.177], [3.996, 0.029, 13.336], [3.977, 1.374, 15.384], [5.974, 2.734, 15.446], [5.972, 4.227, 13.341], [3.989, 5.685, 9.204], [3.974, 7.086, 11.254], [5.902, 8.557, 11.275], [5.955, 9.871, 9.194], [3.922, 5.767, 13.329], [3.979, 7.073, 15.381], [5.97, 8.459, 15.37], [5.96, 9.876, 13.352], [0.007, 11.254, 17.377], [0.034, 1.39, 19.56], [2.106, 2.85, 19.553], [2.017, 4.216, 17.419], [7.989, 11.213, 21.612], [0.012, 1.382, 23.548], [2.001, 2.797, 23.558], [2.021, 4.235, 21.563], [7.99, 5.736, 17.486], [0.003, 7.107, 19.505], [1.999, 8.506, 19.494], [2.084, 9.82, 17.435], [0.057, 5.677, 21.497], [7.984, 7.104, 23.608], [2.056, 8.559, 23.618], [2.016, 9.856, 21.549], [3.993, 0.027, 17.427], [3.997, 1.328, 19.504], [5.931, 2.79, 19.494], [5.97, 4.221, 17.416], [3.993, 11.281, 21.553], [3.977, 1.337, 23.606], [5.986, 2.736, 23.617], [5.968, 4.234, 21.565], [3.993, 5.797, 17.423], [3.986, 7.091, 19.507], [5.987, 8.503, 19.495], [5.908, 9.823, 17.429], [3.937, 5.739, 21.559], [3.976, 7.085, 23.604], [5.907, 8.548, 23.608], [5.968, 9.859, 21.547], [0.007, 11.254, 25.637], [0.034, 1.39, 27.82], [2.106, 2.85, 27.813], [2.017, 4.216, 25.678], [7.989, 11.213, 29.872], [0.012, 1.382, 31.808], [2.001, 2.797, 31.818], [2.021, 4.235, 29.823], [7.99, 5.736, 25.746], [0.003, 7.107, 27.765], [1.999, 8.506, 27.754], [2.084, 9.82, 25.694], [0.057, 5.677, 29.756], [7.984, 7.104, 31.868], [2.056, 8.559, 31.877], [2.016, 9.856, 29.809], [3.993, 0.027, 25.687], [3.997, 1.328, 27.764], [5.931, 2.79, 27.754], [5.97, 4.221, 25.676], [3.993, 11.281, 29.813], [3.977, 1.337, 31.866], [5.986, 2.736, 31.876], [5.968, 4.234, 29.825], [3.993, 5.797, 25.683], [3.986, 7.091, 27.767], [5.987, 8.503, 27.755], [5.908, 9.823, 25.689], [3.937, 5.739, 29.818], [3.976, 7.085, 31.863], [5.907, 8.548, 31.868], [5.968, 9.859, 29.807]]}, "superlattice_after_relaxing": {"cell_A": [[7.99, 0.0, 0.0], [0.0, 11.3, 0.0], [0.0, 0.0, 32.913]], "symbols": ["Al", "Sb", "Ga", "As", "Ga", "As", "Al", "As", "Ga", "Sb", "Ga", "As", "Ga", "As", "Ga", "As", "Ga", "As", "Ga", "As", "Ga", "As", "Ga", "Sb", "Ga", "As", "Ga", "As", "Ga", "As", "Ga", "As", "Al", "Sb", "Ga", "As", "Ga", "As", "Al", "As", "Ga", "Sb", "Ga", "As", "Ga", "As", "Ga", "As", "Ga", "As", "Ga", "As", "Ga", "As", "Ga", "Sb", "Ga", "As", "Ga", "As", "Ga", "As", "Ga", "As", "Cd", "Se", "Mg", "Se", "Mg", "S", "Mg", "S", "Mg", "S", "Mg", "S", "Mg", "Se", "Mg", "S", "Mg", "S", "Mg", "Se", "Mg", "S", "Mg", "Se", "Mg", "S", "Mg", "S", "Mg", "S", "Mg", "S", "Cd", "Se", "Mg", "Se", "Mg", "S", "Mg", "S", "Mg", "S", "Mg", "S", "Mg", "Se", "Mg", "S", "Mg", "S", "Mg", "Se", "Mg", "S", "Mg", "Se", "Mg", "S", "Mg", "S", "Mg", "S", "Mg", "S"], "positions_A": [[0.011, 11.3, 0.908], [0.014, 1.537, 3.007], [2.076, 3.079, 3.092], [2.05, 4.297, 0.987], [7.986, 11.404, 5.171], [0.022, 1.544, 7.155], [2.021, 2.978, 7.177], [2.048, 4.396, 5.164], [0.002, 5.588, 1.029], [0.01, 7.237, 3.032], [2.07, 8.77, 3.043], [2.035, 9.984, 0.945], [0.103, 5.831, 5.2], [0.016, 7.24, 7.183], [2.018, 8.646, 7.186], [2.022, 10.039, 5.15], [3.977, 0.1, 1.059], [3.969, 1.548, 3.052], [5.897, 3.001, 2.966], [5.934, 4.311, 0.936], [3.996, 0.18, 5.13], [3.978, 1.536, 7.175], [5.975, 2.896, 7.25], [5.974, 4.385, 5.14], [3.987, 5.754, 1.077], [3.973, 7.266, 3.038], [5.907, 8.74, 3.071], [5.951, 9.997, 0.978], [3.925, 5.928, 5.11], [3.98, 7.237, 7.164], [5.971, 8.623, 7.175], [5.965, 10.034, 5.158], [0.009, 11.369, 9.087], [0.015, 1.538, 11.224], [2.076, 3.079, 11.272], [2.032, 4.388, 9.191], [7.988, 11.4, 13.373], [0.027, 1.517, 15.342], [2.036, 2.894, 15.308], [2.056, 4.396, 13.359], [0.005, 5.748, 9.129], [0.007, 7.212, 11.268], [2.068, 8.735, 11.259], [2.026, 10.038, 9.192], [0.108, 5.832, 13.452], [0.022, 7.23, 15.431], [2.024, 8.587, 15.314], [2.031, 10.057, 13.344], [3.982, 0.169, 9.194], [3.976, 1.554, 11.238], [5.906, 3.008, 11.179], [5.961, 4.392, 9.179], [3.992, 0.216, 13.321], [3.953, 1.424, 15.43], [5.945, 2.771, 15.362], [5.967, 4.4, 13.36], [3.99, 5.847, 9.182], [3.976, 7.248, 11.229], [5.909, 8.713, 11.275], [5.962, 10.034, 9.195], [3.92, 5.951, 13.312], [3.979, 7.192, 15.384], [5.973, 8.548, 15.28], [5.955, 10.057, 13.343], [0.011, 11.201, 17.339], [0.022, 1.222, 19.621], [2.077, 2.671, 19.559], [2.002, 4.123, 17.425], [7.992, 11.047, 21.659], [0.015, 1.24, 23.575], [2.012, 2.649, 23.545], [2.029, 4.084, 21.55], [7.983, 5.695, 17.492], [0.009, 6.972, 19.561], [2.001, 8.37, 19.507], [2.057, 9.686, 17.432], [0.058, 5.514, 21.517], [7.997, 6.946, 23.62], [2.068, 8.4, 23.614], [2.028, 9.712, 21.562], [3.997, -0.152, 17.47], [3.984, 1.173, 19.535], [5.926, 2.609, 19.511], [5.988, 4.116, 17.459], [3.996, 11.144, 21.58], [3.979, 1.189, 23.627], [5.979, 2.587, 23.609], [5.962, 4.084, 21.561], [4.002, 5.7, 17.481], [3.987, 6.963, 19.568], [5.991, 8.358, 19.503], [5.947, 9.674, 17.406], [3.938, 5.596, 21.596], [3.986, 6.933, 23.633], [5.92, 8.388, 23.608], [5.965, 9.712, 21.556], [0.005, 11.105, 25.664], [0.017, 1.221, 27.868], [2.084, 2.678, 27.811], [2.018, 4.054, 25.681], [7.988, 11.034, 29.914], [0.011, 1.248, 31.869], [2.016, 2.72, 31.847], [2.019, 4.077, 29.801], [7.994, 5.575, 25.755], [0.006, 6.967, 27.758], [2.01, 8.361, 27.747], [2.084, 9.664, 25.689], [0.057, 5.505, 29.713], [7.993, 6.927, 31.836], [2.075, 8.397, 31.85], [2.023, 9.704, 29.79], [3.986, -0.134, 25.698], [3.979, 1.164, 27.775], [5.912, 2.614, 27.737], [5.969, 4.065, 25.675], [3.993, 11.133, 29.83], [3.977, 1.254, 31.857], [5.969, 2.654, 31.886], [5.971, 4.074, 29.785], [3.988, 5.642, 25.704], [3.984, 6.933, 27.792], [5.975, 8.348, 27.756], [5.905, 9.667, 25.69], [3.938, 5.569, 29.834], [3.988, 6.919, 31.89], [5.911, 8.399, 31.864], [5.963, 9.703, 29.797]]}, "run_times": ["r²SCAN+rVV10 relaxation of a strained layer in VASP, 2 runs (32 atoms): 1,499 to 4,992 s each on 16 vCPUs (Intel Xeon).", "r²SCAN and HSE06 levels of a strained layer in VASP, 2 runs (32 atoms): 992 to 2,271 s each on 16 vCPUs (AMD EPYC, Intel Xeon).", "r²SCAN levels of a strained layer, without and with spin–orbit coupling, in VASP, 2 runs (32 atoms): 568 to 694 s each on 16 vCPUs (AMD EPYC).", "r²SCAN relaxation of the superlattice in VASP (128 atoms): 3,506 s on 60 vCPUs (AMD EPYC)."]}